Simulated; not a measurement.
{"formula": "ZrGeTe", "space_group": "P4/nmm", "property": "Seebeck coefficient against doping and temperature", "of": {"carriers": "holes"}, "method": {"name": "Boltzmann equation at a constant relaxation time, on r²SCAN's bands with spin–orbit coupling", "program": "The DFT code and BoltzTraP2 26.3.1", "known_error": "In our tests on six undoped semimetals at 300 K, it had the wrong sign in four, and missed the measured coefficients by 9 to 177 μV/K. In later tests with the DFT code on ScAs and WSi₂, whose bands overlap by over 1 eV, it had the right signs, and missed their small coefficients by up to 7 μV/K. Our only test on a doped crystal whose bands overlap by over 0.1 eV in r²SCAN was Cu₃SbSe₄, which is really a semiconductor, and there it missed measured coefficients by up to 340 μV/K. Our checks add no k-points between the lines that a note describes, so a value can occasionally be off by several times what they show, above all where many bands cross near an edge, as in a supercell."}, "notes": ["Each mass is that of one parabolic band with as many holes and the same conductivity or Seebeck coefficient. Those are of the holes alone, and count the undoped crystal's own among them.", "The values without an axis are for grains of all orientations side by side.", "While one sign of carrier conducts, the coefficient depends on how the relaxation time changes with energy, and not on its length. The second set of values has scattering in proportion to the density of states, which in doped crystals missed measurements by more, nearly always falling short, and sometimes had the wrong sign. Among undoped semimetals it had the measured sign in CoSi, NbP, NbAs, TaAs and ScAs, but on r²SCAN's bands not in Fe₂VAl.", "Doping only moves the Fermi level in the static crystal's bands, which is crude at 10²¹ per cm³. Phonon drag and polarons are left out, and whether the crystal can be so doped or so heated isn't calculated."], "caution": "Some of these results are doubtful; see the notes after them.", "structure": {"origin_choice": 2, "cell": {"a": 3.764, "c": 10.11}, "sites": [["Zr", "2c", 0.25, 0.25, 0.2137], ["Ge", "2a", 0.75, 0.25, 0], ["Te", "2c", 0.25, 0.25, 0.6562]], "relaxed_in": "r²SCAN", "starting_structure": "a measured one from the Crystallography Open Database"}, "values": {"net_doping_per_cm3": [1e+18, 1e+19, 1e+20, 1e+21], "seebeck_coefficient_microvolt_per_K": {"300 K": [0, 0, -1, -7], "600 K": [-1, -1, -1, -1], "900 K": [1, 1, 1, 7]}, "seebeck_coefficient_with_scattering_by_density_of_states_microvolt_per_K": {"300 K": [8, 8, 7, 4], "600 K": [13, 13, 13, 10], "900 K": [18, 18, 17, 13]}, "seebeck_coefficient_by_axis_microvolt_per_K": {"a": {"300 K": [1, 0, 0, -6], "600 K": [0, 0, 0, -1], "900 K": [3, 3, 3, 8]}, "c": {"300 K": [-16, -16, -16, -16], "600 K": [-27, -27, -27, -12], "900 K": [-30, -30, -29, -12]}}, "conductivity_over_relaxation_time_1e18_per_ohm_m_s": {"300 K": [230, 230, 230, 220], "600 K": [230, 230, 230, 220], "900 K": [230, 230, 230, 230]}, "conductivity_over_relaxation_time_by_axis_1e18_per_ohm_m_s": {"a": {"300 K": [330, 330, 330, 320], "600 K": [330, 330, 330, 320], "900 K": [330, 330, 330, 330]}, "c": {"300 K": [27, 27, 27, 20], "600 K": [27, 27, 27, 22], "900 K": [27, 27, 27, 24]}}, "undoped_seebeck_coefficient_microvolt_per_K": {"300 K": 0, "600 K": -1, "900 K": 1}, "undoped_seebeck_coefficient_with_scattering_by_density_of_states_microvolt_per_K": {"300 K": 8, "600 K": 13, "900 K": 18}, "undoped_seebeck_coefficient_by_axis_microvolt_per_K": {"a": {"300 K": 1, "600 K": 0, "900 K": 3}, "c": {"300 K": -16, "600 K": -27, "900 K": -30}}, "undoped_conductivity_over_relaxation_time_1e18_per_ohm_m_s": {"300 K": 230, "600 K": 230, "900 K": 230}, "undoped_conductivity_over_relaxation_time_by_axis_1e18_per_ohm_m_s": {"a": {"300 K": 330, "600 K": 330, "900 K": 330}, "c": {"300 K": 27, "600 K": 27, "900 K": 28}}, "undoped_carriers_of_each_sign_per_cm3": {"300 K": 7.5e+20, "600 K": 7.9e+20, "900 K": 8.6e+20}, "fermi_level_below_the_valence_band_top_eV": {"300 K": [0.36, 0.36, 0.37, 0.48], "600 K": [0.36, 0.36, 0.37, 0.48], "900 K": [0.37, 0.37, 0.38, 0.49]}, "conductivity_mass_in_electron_masses": {"300 K": [0.17, 0.17, 0.17, 0.21], "600 K": [0.18, 0.18, 0.18, 0.21], "900 K": [0.19, 0.19, 0.19, 0.22]}, "seebeck_mass_in_electron_masses": {"300 K": [0.53, 0.53, 0.53, 0.58], "600 K": [0.55, 0.55, 0.56, 0.66], "900 K": [0.6, 0.6, 0.61, 0.69]}, "highest_power_factor_over_relaxation_time_1e10_W_per_m_K2_s": {"900 K": 1.1}, "doping_at_that_power_factor_per_cm3": {"900 K": 1e+21}, "seebeck_coefficient_at_that_power_factor_microvolt_per_K": {"900 K": 7}, "overlap_of_these_bands_eV": 0.61}, "ground_state": {"method": "r²SCAN", "program": "dft", "energy_above_hull_meV_per_atom": 0, "magnetic_order": "none"}, "notes_on_the_results": {"notes": ["The undoped crystal's own electrons and holes change the coefficient by 10 μV/K or more up to 10²¹ per cm³ at 300 K, up to 10²¹ at 600 K and up to 10²¹ at 900 K, and the second set's often at heavier doping and lower temperature too. Those values, of which some even have their sign reversed, hang on the overlap, and on giving electrons and holes the same relaxation time. r²SCAN can close a real gap. HSE06 gives these bands no gap.", "The bands have an overlap of 0.61 eV, against an overlap of 0.64 eV without spin–orbit coupling. A narrow gap or an overlap can change much with the method, and these results with it.", "Within 0.3 eV of their top, the valence bands have maxima at a point near k = (0.18, 0.17, 0.5) (4 valleys) and at a point near k = (0.19, 0.18, 0.03) (4 valleys, 0.02 eV lower). Here k is in the reciprocal axes of the conventional cell. Valleys with a barrier of under 15 meV between them count as one. Where two bands cross, the interpolation can make the crossing look like a valley.", "The sums count the calculated bands' states within 1.2 eV of the band edges, with BoltzTraP2's limit on the Fermi function's argument (fd._FD_XMAX) set to 60. For the second set, our script finds the mean squared velocity at each energy in bins of 0.005 meV, on up to eight randomly shifted k-meshes.", "BoltzTraP2 interpolated the bands from 2,004 k-points that symmetry leaves distinct, and misses further points near the edges by about 4 meV. The crystal's lattice planes lie up to 10.1 Å apart, so each k-point near a band edge was put on a line of 16 across the zone, at right angles to those planes. As a check, the sums were repeated with lines of half as many, and with a Fourier series that is smoother from one line to the next, and on a coarser mesh of the interpolated bands, each time with other random shifts. That changes the given tables of Seebeck coefficients and conductivities by 3% or less, with a coefficient's size taken as at least 86 μV/K and at most 500.", "If the real crystal has a gap, even HSE06 may leave it too narrow or closed, since the structure was relaxed without one, which can move the bonds that set it.", "The undoped values hang on the overlap, and the coefficient above all on the assumption that electrons and holes have the same relaxation time. At 600 K the two sets disagree even in its sign, so the bands alone don't settle it.", "The highest power factor is sought among the dopings of 10¹⁷ to 10²¹ per cm³ that give the coefficient the carriers' own sign, and leave the Fermi level within 0.5 eV of the overlap. At 900 K it is still rising at one of those limits. At 300 and 600 K there is no such doping. At 900 K its coefficient is under 100 μV/K in size, so the carriers' own conduction of heat would leave a poor thermoelectric.", "The remaining notes are on the crystal's structure and ground state.", "The crystal's relaxation moved far from the starting structure.", "Its volume ends 11% larger and its cell's c ends 18% longer than in the measured structure from which it began, which is beyond the usual error."]}, "run_times": {"this_property": ["r²SCAN+SOC single point with band energies, 4 runs (6 atoms, 384 k-points): from 13 s (bands at 40 k-points) to 48 s (bands at 148 k-points) on 16 vCPUs, summing to 2.0 min.", "r²SCAN+SOC single point with band energies, 6 runs (6 atoms, 384 k-points): from 98 s to 3.7 min (both of those: bands at 224 k-points) on 4 vCPUs (Intel Xeon), summing to 16 min.", "BoltzTraP2, band interpolation and Boltzmann transport, 4 runs (6 atoms, 7 bands): from 32 s to 85 s (both of those: 2,004 irreducible k-points) on 4 vCPUs (Intel Xeon), summing to 3.7 min.", "BoltzTraP2, band interpolation and search for valleys (6 atoms, 7 bands, 667 irreducible k-points): 19 s on 4 vCPUs (Intel Xeon).", "Together these used 1.9 vCPU-hours."]}}